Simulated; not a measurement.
{"formula": "HoPdSn", "space_group": "Pnma", "property": "electric field gradients and quadrupole couplings", "method": {"name": "r²SCAN", "program": "our DFT code", "known_error": "In our tests on 74 crystals, 83 quadrupole couplings of various elements lay typically 10% from the measured ones, and within 25% four times in five, though small ones can be far off."}, "notes": ["The gradients are for atoms at rest. Vzz is the tensor's principal value of largest size. A coupling is the size of eQVzz/h, for the isotope's tabulated quadrupole moment Q (Stone, IAEA, INDC(NDS)-0833, 2021).", "Spin–orbit coupling is left out, which can move the gradients at and beside Sn. In our tests it moved some heavy elements' by next to nothing, and Bi's in Bi₂Se₃ by over half.", "The gradient at Pd is what is left of large parts that cancel. In our repeats of gradients over 0.3 × 10²¹ V/m² that passed our other checks, our DFT code's and VASP's sizes differed by over a quarter at 3 of 36 sites of Pd and 12 of 55 of Pt.", "In our tests on five metals of lanthanides with 4f in the core, each relaxed in both codes, our DFT code's and VASP's gradients at atoms other than the lanthanide and Pt differed by up to a quarter, and small ones and their asymmetries by more.", "Any hyperfine field from the 4f moments of Ho is left out.", "The remaining notes are on the crystal's structure and ground state.", "A real form can lie above another if it is made at high pressure or temperature. DFT can also misrank two forms, as r²SCAN puts rutile above anatase, and hcp Co above bcc.", "Ho is calculated as trivalent, with its 4f electrons held in the core, so their moment and levels are left out. Its PAW file is pslibrary's, regenerated with an added f projector that was set by agreement with VASP.", "The ground state's values with spin–orbit coupling are our DFT code's without it, plus the changes that VASP finds in r²SCAN, since our DFT code can't add it with our PAW files that hold 4f electrons in the core."], "caution": "Some of these results are doubtful; see the notes after them.", "values": {"sites": {"Ho": {"Vzz_1e21_V_per_m2": null}, "Pd": {"Vzz_1e21_V_per_m2": 4.7, "asymmetry": 0.26, "Vzz_axis": "towards a neighbouring Sn", "isotope": "105Pd", "quadrupole_coupling_size_MHz": 75.0, "highest_NQR_line_MHz": 22.2}, "Sn": {"Vzz_1e21_V_per_m2": 11.8, "asymmetry": 0.01}}}, "structure": {"cell": {"a": 7.153, "b": 4.606, "c": 7.899}, "sites": [["Ho", "4c", -0.0093, 0.25, 0.2077], ["Pd", "4c", 0.2035, 0.25, 0.5829], ["Sn", "4c", 0.3032, 0.25, 0.9117]], "relaxed_in": "r²SCAN", "starting_structure": "a measured one from the Crystallography Open Database"}, "ground_state": {"method": "r²SCAN", "program": "our DFT code", "energy_above_hull_meV_per_atom": 10, "magnetic_order_without_4f_moments": "none"}, "notes_on_the_results": {"notes": ["In 10²¹ V/m², Vzz comes out as −2.54 (asymmetry 0.35) at Ho. That isn't given as a value, since the 4f electrons are frozen as a round shell, which leaves out their own gradient.", "By Löwdin's projections, Pd's d orbitals hold 9.30 electrons, and dxy + dx²−y² − (dxz + dyz)/2 − dz² is −0.03, with z along the axis of Vzz. These counts move charge from anions to cations, so they compare only between sites with like neighbours, and to about 0.03 electron. A positive imbalance makes Vzz more positive, but uneven p orbitals, which aren't counted, often outweigh it.", "At Sn, a coarser mesh of k-points may change the gradient by up to a quarter, or by 0.04 × 10²¹ V/m² where it is small.", "The remaining notes are on the crystal's structure and ground state.", "The crystal lies 10 meV per atom above another structure of this formula, one built by analogy with a form of HoPtSn, in space group P-62m."]}, "run_times": {"this_property": ["Our DFT code, r²SCAN single point with electric field gradients, 2 runs (12 atoms): 12 s (350 k-points) and 21 s (672 k-points) on 16 vCPUs (AMD EPYC).", "Our DFT code, r²SCAN single point (12 atoms, 350 k-points): 16 s on 16 vCPUs (AMD EPYC).", "Together these used 13 vCPU-minutes."]}}